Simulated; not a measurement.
{"formula": "Ni2Zn3Si", "space_group": "Fd-3m", "property": "relaxed structure and formation energy", "method": {"name": "r²SCAN", "program": "dft", "known_error": "On alloys and other crystals with few anions or none in our tests, it missed measured formation enthalpies by 0.05 eV per atom and volumes by 1.5% on average. Its competing phases and elements may have used one too. Put on one zero, their energies agreed within 0.13 meV per atom in nine of ten, but about one magnetic run in fifty ended in another state."}, "notes": ["A learned potential took the relaxation's first steps, and DFT finished it. No distortion of lower symmetry was looked for, except any that an order of spins or orbitals brings, so the crystal may be unstable against one.", "The hull is built from a list of measured and predicted phases of these elements, in the same method. Most of those were relaxed by a learned potential and then loosely by DFT, which in a few left the potential's cell as it was.", "In our tests the cohesive energies of 22 transition metals missed by 0.4 eV per atom on average, and a compound carries its elements' errors in proportion.", "The states at the Fermi level are averaged over about 0.1 eV.", "The formation energy is relative to ferromagnetic fcc Ni, hcp Zn and diamond Si.", "Our list of phases has no other structure of this formula, so none was compared."], "structure": {"origin_choice": 2, "cell": {"a": 10.591}, "sites": [["Ni", "32e", 0.2113, 0.2113, 0.2113], ["Zn", "48f", 0.4377, 0.125, 0.125], ["Si", "16c", 0, 0, 0]], "relaxed_in": "r²SCAN", "before_relaxation": {"source": "a calculated one from the Materials Project", "space_group": "Fd-3m", "origin_choice": 2, "cell": {"a": 10.591}, "sites": [["Ni", "32e", 0.2113, 0.2113, 0.2113], ["Zn", "48f", 0.4381, 0.125, 0.125], ["Si", "16c", 0, 0, 0]]}}, "values": {"formation_energy_eV_per_atom": -0.328, "energy_above_hull_meV_per_atom": 0, "cohesive_energy_eV_per_atom": 3.39, "band_gap_eV": 0.0, "states_at_fermi_level_per_eV_per_atom": 0.28, "unenhanced_sommerfeld_coefficient_mJ_per_K2_per_mol_of_atoms": 0.65, "density_g_per_cm3": 7.64, "volume_Å3_per_atom": 12.38, "magnetic_order": "none", "dimensions_of_bonding": 3, "is_polar": false, "nearest_neighbours_Å": {"Ni–Si": 2.31, "Ni–Zn": 2.46}, "neighbours": {"Ni": "3 Si at 2.31 Å, 6 Zn (3 at 2.46 and 3 at 2.72 Å) and 3 Ni at 2.59 Å [icosahedron]", "Zn": "4 Ni (2 at 2.46 and 2 at 2.72 Å), 2 Si at 2.73 Å and 8 Zn at 2.81 Å", "Si": "6 Ni at 2.31 Å and 6 Zn at 2.73 Å [icosahedron]"}, "shortest_distances_of_other_pairs_Å": {"Si–Si": 3.74}, "lowest_mixture_of_other_formulas": [{"formula": "Ni2Zn11", "space_group": "I-43m", "share_of_atoms": 0.591, "formation_energy_eV_per_atom": -0.168, "structure_is_from": "the Materials Project"}, {"formula": "Ni2Si", "space_group": "Pnma", "share_of_atoms": 0.227, "formation_energy_eV_per_atom": -0.529, "structure_is_from": "the Materials Project"}, {"formula": "NiSi", "space_group": "Pnma", "share_of_atoms": 0.182, "formation_energy_eV_per_atom": -0.475, "structure_is_from": "the Materials Project"}], "energy_above_that_mixture_meV_per_atom": -22}, "notes_on_the_results": {"notes": ["The relaxed crystal is itself among the listed phases, one from the Materials Project, and the Materials Project or the COD lists a sample in its space group.", "No lower state came from starting with parallel spins."]}, "run_times": {"relaxation_and_ground_state": ["r²SCAN single point, 5 runs (24 atoms): from 8 s (5×5×5 k-mesh, light settings) to 16 s (7×7×7 k-mesh) on 4 vCPUs (AMD EPYC), summing to 65 s.", "r²SCAN relaxation (24 atoms, 5×5×5 k-mesh, 6 steps): 11 s on 16 vCPUs (AMD EPYC).", "r²SCAN single point with band energies (24 atoms, 6×6×6 k-mesh, bands at 47 k-points): 16 s on 16 vCPUs (AMD EPYC).", "Together these used 12 vCPU-minutes."]}}